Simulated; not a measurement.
{"formula": "Ni2Pt3", "space_group": "P-1", "property": "band gap", "method": {"name": "HSE06, without phonons or spin–orbit coupling", "program": "dft", "known_error": "In our tests HSE06 closed several narrow gaps, of up to 0.3 eV, and an optical one of 0.75 eV. A zero can also be false where the real crystal has a lower symmetry."}, "notes": ["The remaining notes are on the crystal's structure and ground state.", "r²SCAN can give a metal moments that are too large, or that the real one lacks, and can choose the wrong order."], "values": {"band_gap_eV": 0.0}, "structure": {"cell": {"a": 4.651, "b": 4.658, "c": 7.056, "alpha": 71.27, "beta": 71.46, "gamma": 81.29}, "sites": [["Ni", "2i", 0.2445, 0.2522, 0.2535], ["Ni", "2i", 0.2464, 0.6447, 0.4488], ["Pt", "2i", 0.2426, 0.054, 0.6356], ["Pt", "2i", 0.2504, 0.8473, 0.0574], ["Pt", "2i", 0.2602, 0.4597, 0.8361]], "relaxed_in": "r²SCAN", "starting_structure": "a calculated one from the Alexandria database"}, "ground_state": {"method": "r²SCAN", "program": "dft", "energy_above_hull_meV_per_atom": 40, "band_gap_eV": 0.0, "band_gap_with_spin_orbit_eV": 0.0, "magnetic_order": "ferromagnetic"}, "notes_on_the_results": {"notes": ["Neither spin has a gap at the Fermi level in HSE06."]}, "run_times": {"this_property": ["HSE06 single point with band energies (10 atoms, 140 k-points, bands at 17 k-points, spin-polarised): 27 min on 16 vCPUs (AMD EPYC).", "HSE06 single point, with its SCF unconverged, 2 runs (10 atoms, 140 k-points, spin-polarised): 4.2 to 4.5 min each on 16 vCPUs (AMD EPYC).", "Together these used 9.5 vCPU-hours."]}}